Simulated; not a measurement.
{"formula": "Ca4ZrN4", "space_group": "P-1", "property": "refractive index and optical absorption", "method": {"name": "r²SCAN by independent particles, moved to HSE06's gap, without excitons, local fields, phonons or spin–orbit coupling", "program": "dft", "known_error": "In our tests on 54 crystals with direct gaps over 1.2 eV, it missed the refractive index measured below the gap by 3% on average, while Abbe numbers were about a quarter too high, and absorption near the edge was often only half the measured."}, "notes": ["The onsets share the error of HSE06's gap. In our tests on 150 semiconductors to which it gave 1 to 4 eV, HSE06 missed the measured gap by 0.3 eV on average, and was up to about 1 eV too narrow in ionic ones.", "The remaining notes are on the crystal's structure and ground state.", "The gap in r²SCAN is typically 20 to 30% too narrow, by our tests."], "values": {"refractive_index_at_long_wavelengths": 2.33, "electronic_permittivity": 5.41, "refractive_index_at_589_nm": 2.49, "refractive_index_at_589_nm_by_polarisation": {"at 32° from a": 2.47, "at 55° from c": 2.49, "at 35° from c": 2.52}, "birefringence_at_long_wavelengths": 0.032, "birefringence_at_589_nm": 0.048, "abbe_number": null, "onset_of_direct_absorption_at_1_per_μm_eV": 2.71, "onset_above_band_gap_eV": 0.57, "onset_of_direct_absorption_at_10_per_μm_eV": 3.31, "direct_absorption_at_589_nm_per_μm": 0, "efficiency_of_an_ideal_solar_cell_0.5_μm_thick_by_direct_absorption_percent": 9.0}, "structure": {"cell": {"a": 6.119, "b": 6.119, "c": 9.286, "alpha": 84.52, "beta": 70.74, "gamma": 68.5}, "sites": [["Ca", "2i", 0.0379, 0.248, 0.4049], ["Ca", "2i", 0.2624, 0.2439, 0.9936], ["Ca", "2i", 0.3137, 0.7291, 0.8049], ["Ca", "2i", 0.4498, 0.263, 0.5743], ["Zr", "2i", 0.1074, 0.7202, 0.2348], ["N", "2i", 0.0761, 0.4883, 0.8019], ["N", "2i", 0.1853, 0.0139, 0.6154], ["N", "2i", 0.303, 0.5138, 0.3792], ["N", "2i", 0.3106, 0.8439, 0.0432]], "relaxed_in": "r²SCAN", "starting_structure": "a calculated one from the Materials Project"}, "ground_state": {"method": "r²SCAN", "program": "dft", "energy_above_hull_meV_per_atom": 0, "magnetic_order": "none"}, "notes_on_the_results": {"notes": ["Every transition is moved up by 0.56 eV, which makes the least direct gap 2.25 eV, as in HSE06. The band gap in HSE06 is 2.15 eV, and without phonons nothing is absorbed between the two.", "The transition across r²SCAN's least direct gap, at Γ, is weak: its Kane energy 2|p|²/m is 0.08 eV, as a mean over polarisations. The first transition at that point whose mean Kane energy is 1 eV or more lies 1.20 eV higher.", "Direct absorption that is under 1 per μm, but can still matter in a thick piece, begins at the least direct gap of 2.25 eV.", "Some polarisation reaches 1 per μm at 2.46 eV, and at 2.91 eV all of them do, a spread of 0.46 eV. The first polarisation lies at 51° from a and the last at 47° from c, 86° apart.", "Up to 9 eV, the mean ε₂, smoothed, has a peak of 6.9 at 5.5 eV.", "The mean index rises by 0.1615 from 656 to 486 nm, for an Abbe number of 9.2, which doesn't count, since the crystal absorbs at or near those wavelengths.", "Sunlight (AM1.5G) offers 11.5 mA/cm² above the band gap of 2.15 eV, of which a film 500 nm thick on a mirror, with no reflection at its front, absorbs 5.3 by direct transitions. With only the radiative loss of a perfect absorber with that gap, a film's efficiency would be 9.0%."]}, "run_times": {"this_property": ["HSE06 single point (18 atoms, 32 k-points): 21 s on 16 vCPUs (AMD EPYC).", "r²SCAN single point with independent-particle optics, 2 runs (18 atoms, 60 k-points): 14 s (1 k-point for the optics, 78 empty bands) and 3.8 min (112 empty bands) on 16 vCPUs (AMD EPYC).", "Together these used 71 vCPU-minutes."]}}